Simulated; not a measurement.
{"formula": "Al2CO", "space_group": "Pna2_1", "property": "orbital make-up of the electronic states", "method": {"name": "r²SCAN, with Löwdin's projections of the states", "program": "our DFT code", "known_error": "In our tests on 61 crystals, our DFT code and VASP agreed within 0.05 eV on a centre and 1 point on a share nine times in ten, but another choice of orbitals often changes a share by 10 to 60% of itself, and typically moves a centre by 0.1 eV, or by 0.3 for an early metal's d and 0.7 for a metal's p."}, "notes": ["Our DFT code projects the states on free atoms' orbitals, made orthogonal by Löwdin's method, and our own script averages over energy, so counts and shares are approximate.", "A shell's centre is the mean energy of the middle 80% of its filled states, over all its element's atoms, and its marks are the means around their 10% and 90% points. Its count includes its share of the bonds, so a formally empty shell has one too.", "Energies are from the valence-band top, and states are counted down to −12 eV. A shell may have gaps between its marks, so its centre is a mean and needn't be a level. Weight in a distant band can pull a mark far out, and the centre too.", "The shares of the highest filled and the lowest empty state are means over any states that are degenerate with them. Those within 0.3 eV can differ, since a flatter band nearby can outweigh that state.", "The remaining notes are on the crystal's structure and ground state.", "The gap in r²SCAN is typically 20 to 30% too narrow, by our tests."], "caution": "Some of these results are doubtful; see the notes after them.", "values": {"filled_shells": {"Al 3p": {"electrons_per_atom": 1.2, "centre_eV": -5.47, "lower_mark_eV": -10.9, "upper_mark_eV": -0.7}, "C 2p": {"electrons_per_atom": 4.0, "centre_eV": -1.65, "lower_mark_eV": -4.3, "upper_mark_eV": -0.4}, "O 2p": {"electrons_per_atom": 5.1, "centre_eV": -5.89, "lower_mark_eV": -7.1, "upper_mark_eV": -3.3}}, "shares_within_0.3_eV_of_the_valence_band_top_percent": {"C 2p": 75, "Al 3p": 16, "O 2p": 3, "the rest": 5}, "shares_within_0.3_eV_of_the_conduction_band_bottom_percent": {"Al 3p": 16, "C 2p": 3, "O 2p": 1, "the rest": 80}, "shares_of_the_highest_filled_state_percent": {"C 2p": 79, "Al 3p": 15, "O 2p": 2, "the rest": 5}, "shares_of_the_lowest_empty_state_percent": {"Al 3p": 13, "the rest": 87}}, "structure": {"cell": {"a": 5.603, "b": 6.259, "c": 5.073}, "sites": [["Al", "4a", 0.0771, 0.1336, 0], ["Al", "4a", 0.0805, 0.618, 0.0049], ["C", "4a", 0.1015, 0.6236, 0.3842], ["O", "4a", 0.0795, 0.1239, 0.3819]], "relaxed_in": "r²SCAN", "starting_structure": "a calculated one from the Alexandria database"}, "ground_state": {"method": "r²SCAN", "program": "our DFT code", "energy_above_hull_meV_per_atom": 82, "magnetic_order": "none"}, "notes_on_the_results": {"notes": ["What a shell has below the lowest energy that is counted, as in the 2s bands of N, O and F, is left out, so its count can be short. That limit may run through a band here, so the marks and centres of Al 3p may depend on it.", "The rest of the states lies in shells that aren't named, such as most elements' outer s, or in no orbital, as between the atoms. At the conduction-band bottom it is so large that the named shells are a poor description."]}, "run_times": {"this_property": ["Our DFT code, r²SCAN single point with density of states (16 atoms, 100 k-points, 990-point k-mesh for the density of states): 20 s on 16 vCPUs (AMD EPYC)."]}}